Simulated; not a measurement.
{"material": "amorphous SiO₂/largely crystalline HfO₂ with an oxide layer of 75% Ca and 25% Ti", "family": "dipole layers between amorphous silica and largely crystalline hafnia", "design": {"dopant": "Ti", "codopant": "Ca", "share": 75}, "added_cations_1e14_per_cm2": {"Ca": 5.44, "Ti": 1.81}, "method": "Learned potentials made this structure. NEP89 quenched the two films, and PET-MAD relaxed them, and then, with every mass set to 25 u, melted the middle of the stack at 5000 K, held it at 3200 K for 4.5 ps, cooled it to 1400 K in 9 ps and then to 100 K, and relaxed it. r²SCAN at 500 eV (PAW, Γ point, dipole correction) then relaxed it for up to 12 steps, towards 0.12 eV/Å. Atoms tagged 0 stayed where the potentials put them, and those tagged 2 moved as one body. The undoped stacks' and crystalline oxides' values were calculated beforehand in the DFT code, with the same PAW files. A threshold shift is the vacuum step of a blank, which is the same stack with a layer of HfO₂, less this stack's.", "check_against_measurements": "This method missed its check: for six elements, differences between mean shifts were 0.32 V off, where 0.25 was allowed and predicting no change gives 0.44. That supports a large change's direction, and not its size. The other quantities are unchecked. No measured shift was compared for Ca. Measured with Ti alone, in other stacks: about +0.25 V for 1 nm of its oxide (Maeng et al., Applied Physics Letters 96, 082905, 2010).", "limits": "There is no silicon channel, gate metal or fixed charge, and the layer was put at the interface by hand. The potentials have no explicit long-range electrostatics. PET-MAD's energies favour large dipoles more than r²SCAN's do, so it probably exaggerates differences between layers. The slab's free faces can set its gap. The melt's height is fixed by an assumed volume for each oxide, which the added thickness mostly repeats.", "note": "This is one small glass. Its step scatters from glass to glass by 0.6 to 1.2 V, depending on the layer, so only the mean of many is a prediction. A state's shares are as the DFT code divides it among the atoms, and another division would give other shares.", "zero_of_the_shifts": "The blank only adds HfO₂ to HfO₂, which should shift nothing, yet its vacuum step lies 0.26 ± 0.05 V from that of the stack with no layer, for an unknown cause. So the zero of these shifts is unsure by about that much, and those from the blank were mostly more negative than the measured ones.", "threshold_shift_of_all_cells_V": {"mean": -0.563, "standard_error": 0.072, "cells": 128, "mean_from_the_stack_with_no_layer": -0.298}, "r2SCAN": {"vacuum_step_hafnia_less_silica_eV": -0.838, "slab_gap_eV": 3.477, "highest_filled_state_shares": {"O": 0.94, "Si": 0.03, "Hf": 0.0, "Ca": 0.02, "Ti": 0.0}, "lowest_empty_state_shares": {"O": 0.2, "Si": 0.0, "Hf": 0.06, "Ca": 0.0, "Ti": 0.74}, "threshold_shift_V": -0.987, "largest_force_left_eV_per_angstrom": 0.069, "dopants": {"Ca": {"effective_coordination_number": 4.34, "oxygen_bond_angstrom": 2.32, "share_of_its_oxygens_on_Si": 0.48, "share_of_its_oxygens_on_Hf": 0.43}, "Ti": {"effective_coordination_number": 3.71, "oxygen_bond_angstrom": 1.833, "share_of_its_oxygens_on_Si": 0.11, "share_of_its_oxygens_on_Hf": 0.67}}, "Si_O_Si_bridges": 44, "oxygens_on_one_Si": 8, "O_O_bonds": 0}, "structure_from_the_learned_potentials": {"cell_angstrom": [10.5, 10.5, 29.0], "elements": "O Si O O O O O O Si Si O O O Si O O O Si O O Si O O O Si Si O Si Si Si Si O O O O O O Si Si O Si O Si O O O O O Si Si O O O Si O O O Si O O Si O Si O O Si Si O O O O O Hf O O O Hf O O O O O O O O O Hf O Hf O O O O O O O Hf O O O O O Hf O Hf O O O Hf O Hf Hf Hf O O O Hf O Hf Hf O O O Hf Hf O Hf O Hf O O Hf O O O Hf O Hf Hf Hf O Hf O O O O O O Ca Ca O Ca O Ca Ca O O Ti Ca O Ti O", "tags": "110000110001111101010001101100011000100010010101110001001001010101101000212111222211222212122122111221111212222212121111211221222122111112122111111111111111111111", "positions_angstrom": [[0.23, 4.34, 11.967], [0.826, 1.054, 9.397], [7.84, 9.416, 5.797], [8.157, 5.403, 7.586], [1.144, 0.239, 6.044], [3.814, 4.537, 5.784], [6.538, 0.952, 9.961], [5.334, 5.857, 14.609], [5.002, 1.686, 6.319], [2.759, 5.348, 6.747], [5.724, 2.92, 5.574], [2.595, 3.657, 11.0], [4.14, 10.476, 9.522], [4.352, 0.839, 13.301], [3.521, 8.239, 10.642], [8.064, 4.211, 12.478], [7.448, 3.324, 9.095], [9.177, 4.923, 11.638], [1.737, 1.59, 8.166], [3.638, 10.297, 12.147], [8.158, 5.497, 5.959], [0.932, 2.723, 5.846], [3.029, 6.828, 6.166], [9.166, 4.953, 9.998], [9.849, 8.082, 11.898], [9.995, 9.21, 8.849], [9.702, 8.622, 10.326], [1.162, 3.089, 11.501], [6.322, 9.556, 6.363], [4.019, 7.942, 6.781], [8.679, 4.283, 8.637], [5.272, 6.15, 10.122], [9.444, 6.474, 12.058], [1.177, 5.092, 6.646], [6.14, 9.698, 7.981], [0.122, 8.522, 5.801], [0.407, 2.313, 10.298], [4.744, 5.787, 8.643], [5.435, 4.437, 6.028], [9.903, 0.354, 8.899], [5.042, 7.631, 10.861], [5.652, 0.36, 5.703], [0.051, 3.935, 6.424], [5.44, 7.306, 12.382], [9.838, 3.474, 7.818], [5.075, 3.188, 10.243], [8.956, 8.503, 7.837], [1.695, 10.481, 10.312], [3.158, 9.854, 10.671], [6.12, 2.419, 9.265], [4.578, 7.365, 8.218], [5.369, 8.294, 5.949], [9.338, 4.465, 5.47], [4.553, 6.2, 13.246], [8.583, 6.984, 5.559], [2.973, 9.179, 6.69], [4.172, 2.342, 12.65], [1.333, 9.26, 6.648], [5.412, 1.902, 7.865], [5.965, 0.746, 13.346], [9.041, 8.372, 6.215], [6.062, 8.887, 10.45], [1.845, 1.586, 6.546], [8.723, 8.748, 12.833], [5.596, 4.886, 7.59], [4.118, 3.5, 11.557], [5.709, 10.126, 9.438], [3.397, 1.702, 6.137], [0.86, 8.135, 12.393], [3.217, 5.222, 8.33], [0.969, 8.95, 8.204], [6.674, 5.241, 5.329], [6.525, 7.75, 23.244], [0.432, 10.159, 14.259], [10.481, 6.012, 23.618], [1.449, 9.682, 19.72], [8.298, 9.525, 18.158], [9.293, 2.406, 20.024], [2.423, 9.508, 23.665], [5.228, 9.499, 23.614], [2.742, 4.252, 21.841], [0.022, 4.263, 21.654], [4.332, 9.427, 19.921], [6.916, 0.391, 18.457], [2.424, 6.002, 23.659], [7.997, 0.753, 21.853], [6.523, 0.751, 23.241], [7.669, 9.504, 23.671], [10.351, 4.158, 19.444], [0.028, 0.754, 21.658], [9.568, 6.069, 20.026], [10.474, 2.515, 23.608], [2.747, 0.753, 21.85], [3.129, 6.87, 13.451], [5.278, 7.744, 21.656], [8.0, 7.757, 21.86], [2.747, 9.454, 18.123], [1.892, 7.497, 18.633], [7.125, 8.084, 18.884], [5.271, 4.249, 21.648], [2.417, 2.507, 23.66], [1.645, 8.881, 16.441], [5.243, 0.907, 19.444], [9.395, 9.528, 19.925], [4.82, 6.078, 16.525], [0.03, 7.769, 21.665], [9.441, 0.862, 17.93], [7.994, 4.259, 21.848], [3.862, 6.002, 22.131], [7.665, 2.504, 23.659], [9.112, 6.007, 22.144], [1.274, 4.256, 23.238], [1.207, 6.649, 16.798], [5.277, 0.746, 21.653], [4.466, 7.781, 17.678], [5.227, 5.995, 23.61], [5.272, 7.582, 19.519], [10.46, 1.841, 15.457], [0.265, 7.907, 19.639], [8.084, 6.173, 18.227], [5.222, 2.502, 23.607], [2.894, 6.064, 16.061], [7.047, 6.414, 16.596], [1.28, 7.757, 23.248], [1.274, 0.756, 23.242], [4.072, 5.995, 20.048], [3.863, 9.503, 22.136], [7.67, 6.0, 23.669], [9.107, 2.508, 22.134], [6.52, 5.749, 19.4], [10.479, 9.515, 23.629], [3.858, 2.503, 22.13], [4.03, 2.536, 19.976], [8.676, 4.182, 18.207], [1.47, 0.618, 17.697], [0.298, 0.942, 19.497], [7.456, 2.466, 16.392], [6.52, 4.252, 23.236], [0.159, 10.476, 16.23], [9.116, 9.508, 22.148], [2.748, 7.755, 21.853], [5.149, 4.253, 19.503], [0.798, 5.032, 17.934], [4.534, 4.405, 17.601], [4.01, 0.607, 17.966], [6.431, 2.708, 19.135], [9.64, 7.623, 17.963], [1.343, 2.129, 12.758], [8.55, 7.582, 14.866], [2.389, 9.049, 13.952], [1.264, 2.679, 19.377], [7.274, 2.697, 14.017], [0.015, 6.588, 15.22], [7.538, 10.414, 12.074], [1.098, 6.083, 13.314], [3.525, 0.449, 14.588], [8.893, 9.446, 16.242], [10.486, 1.337, 13.734], [2.758, 2.566, 17.711], [8.858, 1.428, 13.045], [7.931, 2.323, 17.994], [4.505, 4.846, 12.33]]}, "structure_after_r2SCAN": {"cell_angstrom": [10.5, 10.5, 29.0], "elements": "O Si O O O O O O Si Si O O O Si O O O Si O O Si O O O Si Si O Si Si Si Si O O O O O O Si Si O Si O Si O O O O O Si Si O O O Si O O O Si O O Si O Si O O Si Si O O O O O Hf O O O Hf O O O O O O O O O Hf O Hf O O O O O O O Hf O O O O O Hf O Hf O O O Hf O Hf Hf Hf O O O Hf O Hf Hf O O O Hf Hf O Hf O Hf O O Hf O O O Hf O Hf Hf Hf O Hf O O O O O O Ca Ca O Ca O Ca Ca O O Ti Ca O Ti O", "tags": "110000110001111101010001101100011000100010010101110001001001010101101000212111222211222212122122111221111212222212121111211221222122111112122111111111111111111111", "positions_angstrom": [[0.292, 4.365, 11.921], [0.836, 1.046, 9.401], [7.84, 9.416, 5.797], [8.157, 5.403, 7.586], [1.144, 0.239, 6.044], [3.814, 4.537, 5.784], [6.562, 0.94, 9.944], [5.383, 5.849, 14.597], [5.002, 1.686, 6.319], [2.759, 5.348, 6.747], [5.724, 2.92, 5.574], [2.648, 3.624, 10.978], [4.151, 10.472, 9.519], [4.428, 0.822, 13.289], [3.542, 8.237, 10.647], [8.14, 4.196, 12.482], [7.448, 3.324, 9.095], [9.23, 4.926, 11.624], [1.737, 1.59, 8.166], [3.684, 10.307, 12.132], [8.158, 5.497, 5.959], [0.932, 2.723, 5.846], [3.029, 6.828, 6.166], [9.179, 4.959, 9.987], [9.892, 8.084, 11.898], [9.995, 9.21, 8.849], [9.708, 8.635, 10.329], [1.209, 3.094, 11.493], [6.322, 9.556, 6.363], [4.019, 7.942, 6.781], [8.679, 4.283, 8.637], [5.28, 6.148, 10.116], [9.491, 6.478, 12.042], [1.177, 5.092, 6.646], [6.14, 9.698, 7.981], [0.122, 8.522, 5.801], [0.431, 2.302, 10.314], [4.744, 5.787, 8.643], [5.435, 4.437, 6.028], [9.903, 0.354, 8.899], [5.06, 7.625, 10.861], [5.652, 0.36, 5.703], [0.051, 3.935, 6.424], [5.483, 7.293, 12.373], [9.838, 3.474, 7.818], [5.103, 3.175, 10.246], [8.956, 8.503, 7.837], [1.712, 10.476, 10.31], [3.175, 9.851, 10.674], [6.131, 2.408, 9.259], [4.578, 7.365, 8.218], [5.369, 8.294, 5.949], [9.338, 4.465, 5.47], [4.597, 6.189, 13.24], [8.583, 6.984, 5.559], [2.973, 9.179, 6.69], [4.23, 2.336, 12.665], [1.333, 9.26, 6.648], [5.412, 1.902, 7.865], [6.041, 0.722, 13.298], [9.041, 8.372, 6.215], [6.08, 8.878, 10.442], [1.845, 1.586, 6.546], [8.77, 8.747, 12.836], [5.596, 4.886, 7.59], [4.16, 3.483, 11.565], [5.717, 10.12, 9.438], [3.397, 1.702, 6.137], [0.91, 8.148, 12.367], [3.217, 5.222, 8.33], [0.969, 8.95, 8.204], [6.674, 5.241, 5.329], [6.619, 7.734, 23.224], [0.513, 10.17, 14.243], [10.575, 5.996, 23.597], [1.52, 9.671, 19.699], [8.36, 9.509, 18.143], [9.367, 2.389, 19.997], [2.517, 9.492, 23.644], [5.322, 9.484, 23.593], [2.836, 4.237, 21.82], [0.116, 4.248, 21.634], [4.403, 9.411, 19.901], [6.99, 0.375, 18.453], [2.518, 5.986, 23.638], [8.092, 0.738, 21.833], [6.618, 0.735, 23.22], [7.764, 9.488, 23.65], [10.424, 4.145, 19.413], [0.122, 0.739, 21.637], [9.641, 6.056, 19.998], [10.568, 2.499, 23.588], [2.841, 0.737, 21.829], [3.181, 6.876, 13.435], [5.372, 7.729, 21.635], [8.094, 7.742, 21.839], [2.815, 9.44, 18.11], [1.957, 7.49, 18.609], [7.218, 8.058, 18.89], [5.365, 4.234, 21.627], [2.512, 2.491, 23.639], [1.706, 8.868, 16.417], [5.312, 0.889, 19.426], [9.466, 9.516, 19.903], [4.873, 6.063, 16.516], [0.124, 7.753, 21.644], [9.508, 0.837, 17.91], [8.088, 4.243, 21.827], [3.956, 5.986, 22.11], [7.759, 2.488, 23.639], [9.206, 5.992, 22.123], [1.368, 4.24, 23.217], [1.253, 6.652, 16.778], [5.371, 0.73, 21.632], [4.561, 7.766, 17.665], [5.321, 5.98, 23.589], [5.356, 7.562, 19.506], [10.486, 1.835, 15.454], [0.331, 7.896, 19.618], [8.154, 6.156, 18.21], [5.317, 2.487, 23.586], [2.954, 6.077, 16.048], [7.116, 6.41, 16.586], [1.374, 7.742, 23.227], [1.368, 0.741, 23.222], [4.144, 5.981, 20.024], [3.957, 9.487, 22.116], [7.764, 5.985, 23.648], [9.201, 2.492, 22.114], [6.579, 5.727, 19.359], [10.574, 9.5, 23.608], [3.952, 2.488, 22.109], [4.102, 2.518, 19.951], [8.745, 4.161, 18.192], [1.535, 0.6, 17.668], [0.368, 0.927, 19.477], [7.501, 2.443, 16.39], [6.614, 4.236, 23.215], [0.211, 10.463, 16.213], [9.21, 9.492, 22.128], [2.842, 7.74, 21.832], [5.208, 4.236, 19.482], [0.853, 5.027, 17.898], [4.594, 4.381, 17.575], [4.086, 0.589, 17.948], [6.491, 2.691, 19.112], [9.722, 7.614, 17.935], [1.397, 2.174, 12.779], [8.577, 7.583, 14.865], [2.453, 9.045, 13.968], [1.327, 2.663, 19.337], [7.352, 2.662, 14.017], [0.067, 6.607, 15.191], [7.614, 10.4, 12.029], [1.148, 6.094, 13.296], [3.622, 0.423, 14.584], [8.943, 9.437, 16.219], [10.545, 1.342, 13.734], [2.835, 2.546, 17.673], [8.923, 1.403, 13.024], [7.994, 2.298, 17.997], [4.534, 4.838, 12.326]]}, "run_times": ["melt and quench of 2 cells with the learned potential PET-MAD, 64 runs (162 atoms): 3,599 to 6,695 s each on 4 vCPUs (AMD EPYC, Intel Xeon).", "r²SCAN relaxation, 128 runs (162 atoms): 122 to 796 s each on 16 vCPUs (AMD EPYC, Intel Xeon).", "HSE06 single point, 4 runs (162 atoms): 448 to 781 s each on 16 vCPUs (AMD EPYC, Intel Xeon)."]}